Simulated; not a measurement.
{"formula": "SrSiO3", "space_group": "Pm-3m", "property": "point defect", "of": {"defect": "Eu on Sr's site"}, "method": {"name": "HSE06 supercell at one k-point, with the atoms held where r²SCAN left them after a search in PBEsol, and corrected for its size", "program": "VASP 6.6.1, with our DFT code for the band gap and the permittivities, and pydefect 0.10.1 for the correction", "known_error": "Levels of a 4f shell weren't checked against measurement, but in r²SCAN Eu's lay 1.1 and 2.9 eV nearer the valence band, in two crystals, than an empirical model of spectra puts them."}, "notes": ["Each charge's spin was set by Hund's rule.", "The remaining notes are on the crystal's structure and ground state.", "The gap in r²SCAN is typically 20 to 30% too narrow, by our tests."], "caution": "Some of these results are doubtful; see the notes after them.", "structure": {"cell": {"a": 3.658}, "sites": [["Sr", "1a", 0, 0, 0], ["Si", "1b", 0.5, 0.5, 0.5], ["O", "3c", 0, 0.5, 0.5]], "relaxed_in": "r²SCAN", "starting_structure": "a calculated one from the Materials Project"}, "values": {"stable_charges": null, "transition_levels": null}, "ground_state": {"method": "r²SCAN", "program": "our DFT code", "energy_above_hull_meV_per_atom": 278, "magnetic_order": "none"}, "notes_on_the_results": {"notes": ["Charges from +3 to −1 were calculated, in a supercell of 80 atoms whose images lie 10.3 Å apart. There, at one mean-value k-point, away from Γ, VASP relaxed 16 defect structures with PBEsol, and then, with r²SCAN, the best at each charge that the defect held. A relaxation stops, often at its first step in the second functional, once it is predicted to gain under 4 meV more in the first or 8 meV in the second, and that gain is counted. One that runs out of steps may have up to 50 meV left. The size correction (after Kumagai and Oba) uses a static permittivity of 21.", "VASP then ran HSE06 on three of the defect's structures and on the perfect cell, with the atoms held. Those are the states that were stable in r²SCAN or might become so, with any other spin that lay lowest in PBEsol but that neither of the two could hold, and the hybrid hasn't tested any other charge. The valence-band top is the perfect cell's highest level, moved by r²SCAN's step from its k-point to the true top, and the gap of 4.7 eV is HSE06's by our DFT code.", "Its levels in HSE06 aren't settled, since not every run finished soundly.", "Counting from the valence-band top, the study from r²SCAN's energies, in the same gap, has (+1/0) at 3.31 eV.", "These further numbers aren't settled. By HSE06's own states, at +2 and +1, the charge is +1 throughout the gap.", "The remaining notes are on the crystal's structure and ground state.", "The crystal lies 278 meV per atom above another structure of this formula, a measured one (COD 2006166) in space group C2/c."]}, "run_times": {"this_property": ["Our DFT code, r²SCAN single point (5 atoms, 256 k-points): 5 s on 4 vCPUs (Intel Xeon Platinum 8259CL).", "Our DFT code, HSE06 single point with band energies (5 atoms, 5×5×5 k-mesh, bands at 1 k-point): 6 s on 16 vCPUs (AMD EPYC).", "Our DFT code, r²SCAN single point with band energies (5 atoms, 500 k-points, bands at 4 k-points): 5 s on 4 vCPUs (AMD EPYC).", "Our DFT code, r²SCAN DFPT Γ-point phonons, permittivity and Born charges with their ground state (5 atoms, 256 k-points, further k-points of its own for the field's response): 11 s on 4 vCPUs (AMD EPYC).", "pydefect, finite-size charge corrections, 20 runs: 2 to 3 s each on 4 vCPUs, summing to 43 s.", "Its runs, timed or not, include those on the perfect crystal, and the semilocal search for the defect's structures."]}}